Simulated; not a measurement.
{"formula": "InGa6Sn2", "space_group": "C2/m", "property": "Mössbauer parameters", "of": {"nucleus": "119Sn"}, "method": {"name": "r²SCAN", "program": "dft", "known_error": "In our tests its isomer shifts missed 27 measured ones by 0.12 mm/s on average, and its splittings were typically a quarter off, and too large for tin(II)."}, "notes": ["The parameters are for atoms at rest. Velocities are for the γ ray of 23.87 keV. The splitting has the sign of eQVzz, for the excited level's tabulated quadrupole moment Q of −132 mb (Stone, IAEA, INDC(NDS)-0833, 2021).", "The isomer shift is against CaSnO₃ or SnO₂, from the density at the nucleus by a straight line that is fitted to the measured shifts of 27 sites. How well it ranks similar crystals hasn't been tested.", "Spin–orbit coupling is left out, which can move the gradients at and beside In and Sn. In our tests it moved some heavy elements' by next to nothing, and Bi's in Bi₂Se₃ by over half.", "The remaining notes are on the crystal's structure and ground state.", "r²SCAN puts grey tin, the reference for Sn, about 0.1 eV per atom too far below white tin, the metal (against the real difference in Mehl et al., arXiv:2010.07168). So a metal's formation energy can be about 0.1 eV too high for each Sn atom, as our fit to measured intermetallics also finds, with a wide scatter. That changes its energy above the hull only where elemental Sn is a competing phase."], "caution": "The crystal's structure or ground state is in some doubt; see the notes after the results.", "values": {"sites": {"Sn": {"isomer_shift_mm_per_s": 2.43, "quadrupole_splitting_mm_per_s": -1.12, "Vzz_1e21_V_per_m2": 12.9, "asymmetry": 0.49, "Vzz_axis": "at 76° to its shortest bond (to Ga)"}}}, "structure": {"cell": {"a": 12.677, "b": 6.879, "c": 4.793, "beta": 82.56}, "sites": [["In", "2a", 0, 0, 0], ["Ga", "4h", 0, 0.2978, 0.5], ["Ga", "8j", 0.1777, 0.1955, 0.6925], ["Sn", "4i", 0.3548, 0, 0.9261]], "relaxed_in": "r²SCAN", "starting_structure": "a calculated one from the Alexandria database"}, "ground_state": {"method": "r²SCAN", "program": "dft", "energy_above_hull_meV_per_atom": 131, "magnetic_order": "none"}, "notes_on_the_results": {"notes": ["By Löwdin's projections, Sn's valence shell holds 1.38 s and 2.27 p electrons, of which the p orbital along the axis of Vzz holds 0.67 electrons, and the two across it 0.80 each on average. These counts move charge from anions to cations, so they compare only between sites with like neighbours, and to about 0.03 electron. In our tests an imbalance of under 0.2 electron followed the gradient poorly. In a few test crystals an s electron was worth about +3.6 mm/s of shift, and a p electron −0.4.", "The remaining notes are on the crystal's structure and ground state.", "The crystal's relaxation moved far from the starting structure."]}, "run_times": {"this_property": ["r²SCAN single point with electric field gradients, 2 runs (9 atoms): 18 s (960 k-points) and 45 s (2,160 k-points) on 16 vCPUs (Intel Xeon).", "r²SCAN single point (9 atoms, 480 k-points): 33 s on 16 vCPUs (Intel Xeon).", "Together these used 26 vCPU-minutes."]}}